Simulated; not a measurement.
{"formula": "IrB", "space_group": "P-6m2", "property": "orbital make-up of the electronic states", "method": {"name": "r²SCAN, with Löwdin's projections of the states", "program": "our DFT code", "known_error": "In our tests on 61 crystals, our DFT code and VASP agreed within 0.05 eV on a centre and 1 point on a share nine times in ten, but another choice of orbitals often changes a share by 10 to 60% of itself, and typically moves a centre by 0.1 eV, or by 0.3 for an early metal's d and 0.7 for a metal's p."}, "notes": ["Our DFT code projects the states on free atoms' orbitals, made orthogonal by Löwdin's method, and our own script averages over energy, so counts and shares are approximate.", "A shell's centre is the mean energy of the middle 80% of its filled states, over all its element's atoms, and its marks are the means around their 10% and 90% points. Its count includes its share of the bonds, so a formally empty shell has one too.", "Energies are from the Fermi level, and states are counted down to −12 eV, or −17 for B 2p. A shell may have gaps between its marks, so its centre is a mean and needn't be a level. Weight in a distant band can pull a mark far out, and the centre too.", "Densities of states are of both spins, and are converged to about 5%, except beside narrow peaks and in dips. Those at the Fermi level are averaged over about 0.1 eV, so beside a steep edge they take in its tail.", "The rest of the states lies in shells that aren't named, such as most elements' outer s, or in no orbital, as between the atoms. Most metals' empty p shells aren't projected on, so their neighbours' counts and shares take in part of that weight.", "These states are calculated without spin–orbit coupling, which would split Ir 5d."], "structure": {"cell": {"a": 3.034, "c": 2.699}, "sites": [["Ir", "1a", 0, 0, 0], ["B", "1d", "1/3", "2/3", 0.5]], "relaxed_in": "r²SCAN", "starting_structure": "a calculated one from the Materials Project"}, "values": {"filled_shells": {"Ir 5d": {"electrons_per_atom": 7.8, "centre_eV": -4.47, "lower_mark_eV": -8.2, "upper_mark_eV": -1.3}, "B 2p": {"electrons_per_atom": 2.4, "centre_eV": -5.47, "lower_mark_eV": -9.1, "upper_mark_eV": -2.3}}, "states_at_the_fermi_level_per_eV_per_atom": 0.41, "mean_states_per_eV_per_atom_in_ranges_from_the_fermi_level": {"−1.5 to 0 eV": 0.35, "−0.3 to 0 eV": 0.36, "0 to 0.3 eV": 0.32, "0 to 1.5 eV": 0.28}, "shares_at_the_fermi_level_percent": {"Ir 5d": 77, "B 2p": 14, "the rest": 9}, "states_at_the_fermi_level_per_eV_per_atom_of_its_element": {"Ir 5d": 0.63, "B 2p": 0.11}}, "ground_state": {"method": "r²SCAN", "program": "our DFT code", "energy_above_hull_meV_per_atom": 46, "magnetic_order": "none"}, "notes_on_the_results": {"notes": ["Within 1.5 eV of the Fermi level the density of states, per eV and atom and averaged over about 0.1 eV, is highest (0.54) at the lower end of that range. Within 1.5 eV of the Fermi level it is lowest (0.19) at +0.30 eV.", "The remaining notes are on the crystal's structure and ground state.", "The crystal lies 46 meV per atom above another structure of this formula, one built by analogy with a form of CoB, in space group Cmcm."]}, "run_times": {"this_property": ["Our DFT code, r²SCAN single point with density of states (2 atoms, 13×13×13 k-mesh, 15,000-point k-mesh for the density of states): 8 s on 4 vCPUs (AMD EPYC)."]}}